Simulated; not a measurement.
{"formula": "Np3As4", "space_group": "I-43d", "property": "altermagnetism and spin splitting", "method": {"name": "r²SCAN", "program": "The DFT code and BoltzTraP2 26.3.1", "known_error": "Its classing of a given order agreed with a second analysis for all 137 antiferromagnets in our tests, and r²SCAN overstated the largest splitting by 40% in the one metal that we set against photoemission (Yang et al., arXiv:2405.12575)."}, "notes": ["The remaining notes are on the crystal's structure and ground state.", "A partly filled 5f shell has several states in r²SCAN, and a calculation can end in one that is up to 0.1 eV per atom above the lowest, with another gap and another ranking of the magnetic orders. In our tests, r²SCAN's volumes for metals with moments on uranium, plutonium or americium ran from 6% too small to 15% too large.", "The moments on neptunium are the spins alone, without the orbital moment, which opposes the spin and is usually as large or larger. The real moments on neptunium, and their order, may be quite different, and in many such metals they vanish.", "DFT can miss strong correlation in the 5f bands of neptunium, so the real states at the Fermi level may be quite different.", "r²SCAN can give a metal moments that are too large, or that the real one lacks, and can choose the wrong order."], "caution": "The crystal's structure or ground state is in some doubt; see the notes after the results.", "structure": {"cell": {"a": 8.674}, "sites": [["Np", "12a", 0.375, 0, 0.25], ["As", "16c", 0.0778, 0.0778, 0.0778]], "relaxed_in": "r²SCAN", "starting_structure": "a calculated one from the Materials Project"}, "values": {"is_altermagnet": true, "largest_spin_moment_within_a_sphere_μB": 3.45, "wave_type": "d", "mean_splitting_in_the_top_1_eV_of_filled_states_eV": 0.021, "mean_splitting_in_the_bottom_1_eV_of_empty_states_eV": 0.057, "largest_splitting_in_those_filled_states_eV": 0.187, "largest_spin_polarisation_of_a_current_percent": 20, "is_clearly_below_other_sorts_of_order": false, "best_other_order_less_best_altermagnet_meV_per_magnetic_atom": null}, "measured": ["Measured: ordered moment 1.7 μB (for Np, 0 K, Mössbauer spectroscopy).", "Measured: ordered moment 1.74 μB (Th3P4 type, for Np)."], "ground_state": {"method": "r²SCAN", "program": "dft", "energy_above_hull_meV_per_atom": 33, "magnetic_order": "antiferromagnetic"}, "notes_on_the_results": {"notes": ["In the calculated order, spins are opposed in 2/3 of the Np–Np pairs at 4.06 Å and in 1/3 at 4.85 Å. The real crystal's pattern can be another.", "It is an altermagnet, of d-wave type. No translation or inversion takes one spin's atoms to the other's, but a glide reflection does. So the two spins' bands are split, with a sign that changes across two surfaces through Γ. Of the orders that were searched, the best that isn't an altermagnet came out no higher than it. An order that alternates from cell to cell is no altermagnet. For each of the 4 distinct ways to double the cell, the one that is most like this order was also run, with no atom moved from this order's own relaxed structure. The lowest of those, which alternates across the (100) planes, lies 9.5 meV per Np higher.", "The splittings leave out spin–orbit coupling, and are between each band and the same band of the other spin at its k-point. A mean splitting is over a mesh of 251 k-points that is skewed to keep off the planes where symmetry allows no splitting. The largest splitting found in the top 1 eV of the filled states is 0.19 eV, between −0.36 and −0.18 eV from the Fermi level, at a point near k = (0.44, 0, 0). Bands are paired in order of energy, which understates a splitting where they cross. By BoltzTraP2, at 300 K and with one relaxation time for both spins, a current is polarised by up to 20%, one way roughly along [0 1 0] and the other way roughly along [1 0 0]. Here k is in the reciprocal axes of the conventional cell.", "The remaining notes are on the crystal's structure and ground state.", "In its magnetic order, a distortion strains the crystal by up to 0.8% and shifts atoms by up to 0.02 Å, which is averaged out in the structure that is given."]}, "run_times": {"this_property": ["r²SCAN single point with band energies (14 atoms, 256 k-points, bands at 125 k-points, spin-polarised): 7.9 min on 16 vCPUs (AMD EPYC).", "BoltzTraP2, band interpolation and Boltzmann transport for one spin (14 atoms, 9 bands, 205 irreducible k-points): 3 s on 16 vCPUs (AMD EPYC).", "r²SCAN single point, 2 runs (spin-polarised): 6.4 min (14 atoms, 6×6×6 k-mesh) and 15 min (28 atoms, 108 k-points) on 16 vCPUs (AMD EPYC).", "r²SCAN single point, 3 runs (28 atoms, 108 k-points, spin-polarised): 27 to 87 min each on 32 vCPUs (AMD EPYC), summing to 2.9 h.", "r²SCAN single point, with its SCF unconverged, 3 runs (28 atoms, 108 k-points, spin-polarised): 14 to 30 min each on 16 vCPUs (AMD EPYC), summing to 59 min.", "Together these used 117 vCPU-hours."]}}